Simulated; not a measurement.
{"formula": "RbZnAuSe2", "space_group": "Cmme", "property": "effective masses", "method": {"name": "r²SCAN+rVV10 without spin–orbit coupling or phonons, as the bare bands' conductivity masses, averaged over each edge's carriers at 300 K", "program": "The DFT code and BoltzTraP2 26.3.1", "known_error": "In our tests against HSE06 with spin–orbit coupling, r²SCAN's mean masses were 8% off for the electrons of 12 semiconductors and 13% off for the holes of nine, which were mostly too light."}, "notes": ["A carrier's mass is the harmonic mean over directions.", "The distance to the next band is the least at one k-point, among the states within 0.1 eV of the edge.", "Spin–orbit coupling on its heavy atoms can change the masses markedly.", "The remaining notes are on the crystal's structure and ground state.", "The gap in r²SCAN+rVV10 is typically 20 to 30% too narrow, by our tests."], "structure": {"cell": {"a": 6.135, "b": 13.395, "c": 6.544}, "sites": [["Rb", "4g", 0, 0.25, 0.2673], ["Zn", "4a", 0.25, 0, 0], ["Au", "4d", 0, 0, 0.5], ["Se", "8m", 0, 0.1084, 0.7991]], "relaxed_in": "r²SCAN+rVV10", "starting_structure": "a calculated one, made by putting other elements into a structure from the Materials Project or the Crystallography Open Database and relaxing it with the learned potential PET-OMat"}, "values": {"electron_mass_mₑ": 0.37, "electron_masses_by_direction_mₑ": {"along b": 0.26, "along a": 0.41, "along c": 0.57}, "electron_density_of_states_mass_mₑ": 0.38, "effective_density_of_conduction_states_at_300_K_per_cm3": 5.9e+18, "conduction_bottom_at": "Γ", "distance_to_the_next_conduction_band_eV": 0.37, "hole_mass_mₑ": 0.54, "hole_masses_by_direction_mₑ": {"along a": 0.23, "along b": 1.2, "along c": 3.5}, "hole_density_of_states_mass_mₑ": 1.4, "effective_density_of_valence_states_at_300_K_per_cm3": 4.3e+19, "valence_top_at": "Γ", "distance_to_the_next_valence_band_eV": 0.54}, "ground_state": {"method": "r²SCAN+rVV10", "program": "dft", "energy_above_hull_meV_per_atom": 9, "magnetic_order": "none"}, "run_times": {"this_property": ["r²SCAN+rVV10 single point with band energies (10 atoms, 36 k-points, bands at 42 k-points): 20 s on 4 vCPUs (Intel Xeon).", "r²SCAN+rVV10 single point with band energies, 5 runs (10 atoms, 36 k-points): from 6 s (bands at 253 k-points) to 24 s (bands at 320 k-points) on 16 vCPUs, summing to 79 s.", "BoltzTraP2, band interpolation and Boltzmann transport (10 atoms, 3 bands, 708 irreducible k-points): 19 s on 4 vCPUs (AMD EPYC).", "Together these used 24 vCPU-minutes."]}}